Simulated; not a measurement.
{"material": "amorphous Si₃₆B₃₅Al₂₉ oxide", "nominal_atomic_percent": {"Al": 10.82, "B": 13.06, "O": 62.69, "Si": 13.43}, "how_its_cells_were_made": "The learned potential PET-MAD-S 1.6 cooled 6 melts of about 100 atoms (starting temperature 4200 to 4400 K) at 120 K/ps, with its pressure corrected to DFT's, to 45% of their starting temperature, and then to 300 K in a few ps. VASP, in r²SCAN+rVV10 without spin, then relaxed each glass's atoms and volume at 0 K. Springs kept the hot anions from pairing. So fast a quench leaves more disorder than a real glass has, and the composition may really crystallise or unmix.", "cell": "Number 3 of 6. One cell's values scatter about the glass's.", "atoms_in_the_cell": {"Al": 11, "B": 13, "O": 62, "Si": 13}, "structure": {"method": "A learned potential's quench, last relaxed in r²SCAN+rVV10 by our DFT code.", "cubic_cell_side_angstrom": 10.671, "positions_angstrom": {"Al": [[6.82, 3.62, 3.49], [9.07, 0.45, 9.39], [9.33, 6.44, 6.76], [0.84, 1.42, 8.25], [8.48, 7.53, 1.44], [10.14, 6.92, 3.66], [5.57, 7.2, 10.37], [5.1, 6.91, 7.67], [2.34, 1.13, 3.49], [2.19, 3.51, 1.06], [5.16, 2.12, 5.27]], "B": [[3.49, 6.0, 4.28], [7.43, 0.69, 6.47], [1.18, 5.0, 5.02], [8.04, 7.63, 4.59], [10.43, 2.18, 3.75], [2.97, 9.01, 7.12], [3.87, 10.26, 5.11], [0.7, 9.46, 3.52], [0.89, 2.6, 5.73], [7.48, 2.35, 8.27], [0.76, 9.28, 8.67], [10.52, 2.67, 10.39], [9.22, 2.95, 1.82]], "O": [[6.85, 10.04, 1.07], [1.67, 10.31, 3.06], [8.06, 3.17, 2.38], [1.1, 2.5, 0.11], [0.12, 10.53, 8.8], [7.53, 7.42, 10.62], [0.26, 6.26, 7.42], [3.86, 5.57, 3.03], [6.18, 1.0, 6.16], [5.5, 5.94, 0.88], [9.22, 7.46, 5.28], [6.82, 7.86, 5.14], [5.37, 2.53, 0.79], [9.4, 1.86, 4.55], [7.22, 3.54, 7.78], [1.1, 4.76, 1.57], [4.89, 9.51, 4.63], [0.21, 8.2, 9.27], [1.91, 9.23, 7.97], [4.85, 2.71, 8.81], [8.55, 7.2, 8.09], [10.35, 2.43, 2.44], [8.18, 9.66, 9.15], [5.14, 0.37, 10.02], [8.32, 7.52, 3.25], [8.25, 0.17, 3.01], [0.12, 5.47, 4.34], [5.47, 2.39, 3.38], [8.09, 1.26, 7.6], [9.27, 9.04, 1.33], [2.98, 9.93, 6.06], [2.07, 6.39, 9.47], [6.46, 5.25, 3.22], [3.97, 2.79, 6.31], [8.21, 10.52, 5.71], [0.66, 8.14, 3.31], [4.58, 6.16, 9.21], [3.74, 0.88, 4.55], [8.42, 5.1, 6.12], [9.62, 3.58, 0.55], [10.36, 5.69, 9.98], [1.0, 3.92, 5.89], [3.89, 8.07, 7.27], [10.38, 10.05, 4.33], [3.04, 2.31, 2.24], [10.07, 2.17, 9.2], [3.3, 4.31, 0.04], [5.87, 5.62, 6.81], [7.19, 2.01, 9.58], [4.75, 8.61, 0.33], [9.62, 6.17, 1.78], [4.56, 0.24, 1.87], [2.48, 1.81, 8.39], [9.03, 0.81, 0.48], [2.44, 5.49, 4.94], [6.16, 7.92, 8.7], [1.07, 2.18, 4.29], [6.53, 3.48, 5.26], [5.54, 7.66, 2.83], [0.54, 1.66, 6.57], [3.0, 4.4, 8.09], [4.26, 6.95, 4.94]], "Si": [[7.75, 8.13, 9.08], [3.23, 5.27, 9.43], [5.59, 1.91, 9.96], [5.37, 8.0, 4.39], [8.39, 10.37, 1.45], [5.3, 10.05, 0.65], [10.44, 5.17, 0.82], [5.33, 6.07, 2.43], [6.99, 4.52, 6.49], [3.54, 2.88, 7.85], [9.05, 0.24, 4.41], [4.66, 1.84, 2.06], [0.57, 6.63, 8.95]]}}, "density": {"method": "The volume that VASP's r²SCAN+rVV10 gave after the learned potential's quench.", "known_error": "It was 4% from the measured density (root mean square) in 45 oxide glasses and dense films.", "g_per_cm3": 2.45}, "thermal_conductivity": {"method": "Calculated by the harmonic theory of Allen and Feldman, in r²SCAN+rVV10 without spin, by our plane-wave PAW DFT code. That relaxed the cell's atoms again at its volume, to 0.003 eV/Å, and found its force constants by perturbation theory, at 500 eV and Γ. They were interpolated to 4×4×4 wavevectors, with the long-ranged forces of the Born charges. A mode's diffusivity sums its couplings to the others by the heat flux, and we gave that sum's delta function a Gaussian's standard deviation of 1.7 meV, which is four spacings of the lower half of the modes. The modes have Bose–Einstein statistics, and the structure is frozen at every temperature. Anharmonicity, the long free paths of sound waves, any electrons' heat and a film's interfaces are left out.", "known_error": "It usually reads low, and it failed its check on films. For about 55 bulk oxide glasses at room temperature, it gave a median 0.8 of the measured value, and 0.65 to 1.1 for eight in ten. About a quarter of those were measured as diffusivities, which we multiplied by our own heat capacities. For 19 oxide and nitride films the median was 0.8 too, but that range was 0.5 to 1.6, and it predicted the changes between one laboratory's films no better than assuming none. In–Zn and In–Ga–Zn oxides read 0.45 to 0.75, and no oxide of Hf or Zr could be checked. Other temperatures are nearly unchecked, and the cold values can be much lower still, as Si₃N₄'s was at 100 K.", "cautions": ["Some of these results are doubtful; see the notes after them."], "at_300_k_w_per_m_k": 0.871, "along_x_y_and_z_at_300_k_w_per_m_k": [0.848, 0.835, 0.93], "by_temperature_w_per_m_k": {"100 K": 0.422, "150 K": 0.592, "200 K": 0.714, "250 K": 0.804, "300 K": 0.871, "400 K": 0.964, "500 K": 1.02, "600 K": 1.06}, "notes_on_the_results": {"cautions": ["In this cell, some interpolated modes away from Γ are imaginary, and are left out."]}}, "dielectric_response": {"method": "Perturbation theory in r²SCAN+rVV10 by our DFT code, on a shifted 2×2×2 mesh, with the ions' part from the harmonic modes at Γ. One soft mode can dominate that part in a cell.", "known_error": "These weren't themselves checked against measurements. In 356 oxide cells both constants were a median 2% above those of a method in VASP, whose static constant erred by about 25% against measured oxides. That one was 1.6 to 1.8 times too high for five of nine films with much La or Zr, and only 0.4 to 0.6 of the four highest measured constants, those of Nb₂O₅, SrTa₂O₆, LaLuO₃ and a bismuth borate.", "electronic_dielectric_constant": 2.4, "static_dielectric_constant": 5.12, "mean_born_charges_e": {"Al": 2.84, "B": 2.27, "O": -1.64, "Si": 3.16}}, "run_times": ["r²SCAN+rVV10 relaxation, perturbation theory with a field and Allen–Feldman sums in our DFT code (99 atoms): 371 s on 16 vCPUs (AMD EPYC)."]}